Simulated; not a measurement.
{"step": "Rh(PF3)2* + AlH3Cl* → RhH(PF3)2* + AlH2Cl*", "face": "RhAl(110)", "about": "Part of a network of reactions for the thermal atomic layer deposition of RhAl on itself. The slab was cut from the crystal at rev-vdW-DF2's lattice (a = 2.990 Å), and is 6.4 Å thick, with its lowest 50% of atoms held and Al and Rh outermost. In rev-vdW-DF2 it had the lowest surface energy of 8 endings of 5 low-index faces that aren't polar, each in its smallest cell, at chemical potentials midway between those of the film's equilibria with its two neighbouring solids. In rev-vdW-DF2's tests of this slab with Cl, CO and an adatom, a finer k-mesh than the energies' moved an energy of adsorption by up to 0.04 eV (2.3%), a wider cell (where the site was the same) by 0.009 eV (0.5%), and more held layers by 0.06 eV (3.7%), where the percentages are of those energies' mean size.", "method": "Plane-wave PAW DFT in our DFT code. rev-vdW-DF2 made the structures and vibrations, from starts that learned potentials proposed, and r²SCAN+rVV10, optB88-vdW and RPBE are single points on those structures. optB88-vdW is close kin to rev-vdW-DF2, so their agreement shows little, and RPBE has no dispersion, so it binds large fragments too weakly. A star marks what is adsorbed. Each fragment is alone in its cell on a clean face, where a film that grows is crowded and rough. Energies are electronic, with no zero-point energy unless they say so. The slab is Al56Rh56, with its lowest 56 atoms held, in a cell of 1.77 nm² by 25 Å, with a dipole correction. Its k-mesh is 2×2 shifted for structures and 2×2 shifted for energies, which are extrapolated from a Gaussian smearing of 0.2 eV. Each energy had a search for lower electronic states. rev-vdW-DF2's also tested for a magnet, and the other methods have spin only where it found one. Wavenumbers are with the slab held still, so by the reduced mass the stretch of a bond to one of its atoms is too low, by up to about half where that atom is much the lighter. Reactants and products are each at their lowest found, and apart, from runs that aren't among those timed here. Atoms count as bonded within 1.22 times the sum of their covalent radii plus 0.1 Å, and hollows of different stacking aren't told apart.", "search": "The learned potential PET-MAD began 36 scans and 80 guesses with the bonds half made, and refined the lowest, which it also tried at 24 other places. Another learned potential climbed from 32 copies of the lowest tops. DFT tried 2 of the lowest paths, and a lower one may exist. Moves between sites and conformers are taken to be faster than the step. One calculator jumped between all these structures, which is the likely cause of any warning on its trajectory's energy.", "known_errors": ["Against 15 barriers of small molecules on Ru, Rh, Ir and NiAl, derived from measurements (three are those of functionals that match molecular beams, one of them RPBE), the mean absolute error was 0.41 eV (46% of the mean size) in rev-vdW-DF2, 0.50 (55%) in r²SCAN+rVV10, 0.35 (39%) in optB88-vdW and 0.16 (18%) in RPBE. On average rev-vdW-DF2 put the 7 from the gas 0.56 eV (77%) too low, the 5 splittings on the surface 0.29 eV (31%) too low and the 3 recombinations 0.28 eV (22%) too high. In rev-vdW-DF2, 29 differences between them of over 0.2 eV (0.87 on average) were 58% off, and 86% had the right sign. So rev-vdW-DF2 missed our pass mark (0.2 eV and 25%, with differences under 50% off and 85% right in sign). RPBE met it. Trends between faces are barely tested. No measured case had a halogen, a precursor or a large ligand, or was on Mo or a silicide.", "In all 26 whole reactions that were checked against tabulated enthalpies (of metal halides, carbonyls and RuO₄), all four methods put the way from the gaseous precursor to the film too far uphill, by a mean 1.6 to 1.9 eV a molecule (47% to 57% of the mean size). Their spread doesn't show this error, and how it's shared among the steps is unknown.", "A random 162 steps were searched again on PET-MAD alone, about three times as hard and from another seed. In rev-vdW-DF2 its top was over 0.1 eV lower (about 14% of a typical barrier) in 24, and that much higher in 11. Only 10 of the lower ones were converged saddles that lead to the products, and those were at most 0.5 eV lower.", "As a test of the program alone, VASP made r²SCAN+rVV10 single points on the same structures for 1099 steps of smaller fragments without spin. Its barriers differed from our DFT code's by a mean 0.004 eV (0.6% of their mean size), and by at most 0.03."], "outcome": "On the lowest proposed path DFT couldn't converge this step's saddle, so the barrier is only an estimate, which may be too high or too low. The top is no stationary point: DFT relaxed it with its reacting coordinates held where PET-MAD's path was highest, and with springs on any other bond within the adsorbate that was about to part. Its distances from the slab were held too, as a first relaxation slid away from that point or was otherwise unsound. ", "reaction_energy_eV": {"rev-vdW-DF2": -0.22, "r²SCAN+rVV10": -0.33, "optB88-vdW": -0.11, "RPBE": -0.36, "range": "0.25 eV, 98% of their mean size (0.22 eV without RPBE)", "signs": "agree"}, "in_rev-vdW-DF2": {"apart": {"Rh(PF3)2*": "Rh to 2 Al and 2 Rh", "AlH3Cl*": "Al to 2 Al and 2 Rh; Cl to 1 Al; H to 1 Rh (×2)", "AlH2Cl*": "Al to 2 Al and 2 Rh; H to 1 Rh (×2)", "RhH(PF3)2*": "Rh to 2 Al and 2 Rh; H to 1 Rh"}, "at_the_top": {"bonds_to_the_slab_Å": {"Rh1–Al(s)": [2.37, 2.47], "Rh1–Rh(s)": [2.74, 2.84], "P3–Rh(s)": [2.29], "Al10–Rh(s)": [2.48], "Al10–Al(s)": [2.71, 2.87], "Cl11–Al(s)": [2.5], "Cl11–Rh(s)": [2.67], "H13–Al(s)": [1.79], "H14–Rh(s)": [1.85], "H14–Al(s)": [1.96]}, "own_bonds_Å": {"Rh1–P3": 2.4, "F2–P3": 1.59, "P3–F4": 1.6, "P3–F5": 1.65, "Rh1–P7": 2.19, "F6–P7": 1.59, "P7–F8": 1.59, "P7–F9": 1.57, "Al10–Cl11": 2.42, "Al10–H12": 1.58, "Al10–H13": 1.71}, "bader_charge_e": -1.41, "bader_charges_e": {"Rh1": -0.8, "F2": -0.8, "P3": 2.25, "F4": -0.79, "F5": -0.81, "F6": -0.81, "P7": 2.4, "F8": -0.81, "F9": -0.79, "Al10": 2.07, "Cl11": -0.75}, "work_function_eV": {"clean": 5.02, "with_it": 5.38}, "d_band_centre_of_the_bonded_atoms_when_clean_eV": -1.62, "largest_move_of_a_slab_atom_Å": 0.23, "wavenumbers_cm-1": "470i 15i 13i 30 38 52 73 77 102 104 106 127 138 152 174 175 185 191 216 249 263 280 282 339 344 386 445 480 487 496 631 700 748 787 793 795 800 841 963 1185 1373 1898"}}, "notes": ["Whatever has over nine atoms other than H is in a wider cell than the rest. Each energy is taken against its own cell's clean slab."], "run_times": ["a search for a fragment's poses with the learned potential PET-MAD (121 atoms): 868 s on 16 vCPUs (AMD EPYC).", "a search for a step's saddles with the learned potential PET-MAD (126 atoms): 4,985 s on 16 vCPUs (AMD EPYC).", "rev-vdW-DF2 search for a saddle and its ends in our DFT code, with the learned potential PET-MAD choosing the steps (126 atoms): 5,183 s on 16 vCPUs (Intel Xeon).", "rev-vdW-DF2 relaxation of a slab in our DFT code (112 atoms): 67 s on 16 vCPUs (AMD EPYC).", "rev-vdW-DF2 single point on a slab in our DFT code, with a search for lower electronic states, 3 runs (112 to 126 atoms): 44 to 496 s each on 16 vCPUs (AMD EPYC).", "r²SCAN+rVV10 single point on a slab in our DFT code, with a search for lower electronic states, 2 runs (112 to 126 atoms): 172 to 207 s each on 16 vCPUs (AMD EPYC).", "optB88-vdW single point on a slab in our DFT code, with a search for lower electronic states, 2 runs (112 to 126 atoms): 46 to 58 s each on 16 vCPUs (AMD EPYC).", "RPBE single point on a slab in our DFT code, with a search for lower electronic states, 2 runs (112 to 126 atoms): 39 to 45 s each on 16 vCPUs (AMD EPYC).", "searches for saddles and their ends with a learned potential, and not DFT (126 atoms): 29 s on one shared H100.", "rev-vdW-DF2 relaxation of a held top in our DFT code, with the learned potential PET-MAD choosing the steps (126 atoms): 131 s on 16 vCPUs (AMD EPYC).", "rev-vdW-DF2 force constants of an adsorbate by finite differences in our DFT code, 3 runs (126 atoms): 820 to 3,183 s each on 16 vCPUs (AMD EPYC, Intel Xeon)."]}